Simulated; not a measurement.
{"material": "Cu₆Sn₅ with Ag on 6 of 12 Cu sites", "family": "alloyed compounds of solder joints and wire bonds", "design": {"compound": "Cu6Sn5", "pad_additive": "Ag", "pad_percent": 50, "solder_additive": "none", "solder_percent": 30}, "formula": "Cu3Ag3Sn5", "started_from": "a measured structure of the plain compound (Larsson et al., Acta Crystallographica B, 1994; Crystallography Open Database 2101211)", "space_group_of_that_start": "C2/c", "method": "r²SCAN, at 0 K, with the cell and atoms relaxed and without spin–orbit coupling", "check_against_measurements": {"summary": "For plain compounds the change of volume passed its check against diffraction, where differences between two missed by 1.6 percentage points (root mean square, 106 crystals), or 2.1 for those of Fe and Co (19). So did an additive's effect on it in alloys without Fe or Co, missing by 0.8 in 10 series. The heat was compared with calorimetry on 52 crystals, and on 11 additions, whose effects it missed by 3.7 kJ for each mole of atoms, against a bar of 2.5, and the energy above rivals is unchecked.", "properties": {"change of volume": {"bar": "missed, with an error in an additive's effect of 1.01 percentage points in alloys with Fe or Co, the only ones that missed, against a bar of 1 and 1.7 for predicting no change", "least_change_taken_as_resolved": "2.2 percentage points"}, "heat of reaction": {"bar": "missed, with an error in a change of 11 kJ for each mole of atoms, against a bar of 8 and 27 for predicting no change", "least_change_taken_as_resolved": "11.1 kJ/mol of atoms"}}}, "warnings": "The compound is in the lowest of the ordered structures that were tried, which isn't always the one that is known, and it may form only when hot or under pressure. Most measured compounds of Cu, Ni, Fe and Co give out more heat than is calculated, so a positive heat needn't mean that one doesn't form. The rivals are the elements and a list of binary compounds, calculated in the same way, with no solid solutions or ternary compounds. Phonons aren't tested.", "volume_change_on_forming_from_the_solid_elements_percent": -1.71, "heat_of_formation_kJ_per_mole_of_atoms": 0.76, "energy_above_its_rivals_kJ_per_mole_of_atoms": 3.95, "rivals_lowest_mixture_by_shares_of_the_atoms": {"Sn": 0.091, "Ag3Sn": 0.364, "CuSn": 0.545}, "largest_move_of_an_atom_on_relaxing_angstrom": 0.24, "largest_strain_of_the_cells_shape_percent": 2.3, "passes_the_test_of_stability": true, "test_of_stability": "On relaxing, no atom moves by over 0.6 Å and the cell's shape strains by at most 12%. The crystal also lies at most 5 kJ for each mole of atoms above its rivals, or, if the compound without additives already lies above its own rivals, at most 5 kJ more than that.", "volume_cubic_angstrom_per_atom": 20.016, "density_g_per_cm3": 8.355, "structure_before_relaxing": {"cell_angstrom": [[6.8709, 0.0, 0.0], [2.6979, 6.3191, 0.0], [1.3068, 0.863, 10.1047]], "symbols": ["Ag", "Ag", "Cu", "Cu", "Ag", "Ag", "Cu", "Cu", "Cu", "Cu", "Ag", "Ag", "Sn", "Sn", "Sn", "Sn", "Sn", "Sn", "Sn", "Sn", "Sn", "Sn"], "fractional_positions": [[0.0, 0.0, 0.0], [0.0, 0.0, 0.5], [0.1667, 0.8333, 0.25], [0.8333, 0.1667, 0.75], [0.3862, 0.4138, 0.2], [0.6138, 0.5862, 0.8], [0.5862, 0.6138, 0.3], [0.4138, 0.3862, 0.7], [0.811, 0.7972, 0.8917], [0.189, 0.2028, 0.1083], [0.2028, 0.189, 0.6083], [0.7972, 0.811, 0.3917], [0.8057, 0.1943, 0.25], [0.1943, 0.8057, 0.75], [0.2389, 0.5445, 0.4666], [0.7611, 0.4555, 0.5334], [0.4555, 0.7611, 0.0334], [0.5445, 0.2389, 0.9666], [0.9551, 0.6217, 0.1442], [0.0449, 0.3783, 0.8558], [0.3783, 0.0449, 0.3558], [0.6217, 0.9551, 0.6442]]}, "structure_after_relaxing": {"cell_angstrom": [[6.938, 0.0984, 0.0484], [2.8144, 6.3564, 0.0752], [1.4025, 0.9719, 10.0665]], "symbols": ["Ag", "Ag", "Cu", "Cu", "Ag", "Ag", "Cu", "Cu", "Cu", "Cu", "Ag", "Ag", "Sn", "Sn", "Sn", "Sn", "Sn", "Sn", "Sn", "Sn", "Sn", "Sn"], "fractional_positions": [[0.0, 0.0, 0.0], [0.0, -0.0, 0.5], [0.16399, 0.83782, 0.24601], [0.83601, 0.16218, 0.75399], [0.38335, 0.41979, 0.19492], [0.61665, 0.58021, 0.80508], [0.57736, 0.62543, 0.29365], [0.42264, 0.37457, 0.70635], [0.81061, 0.80143, 0.89274], [0.18939, 0.19857, 0.10726], [0.19702, 0.20195, 0.60969], [0.80298, 0.79805, 0.39031], [0.82025, 0.2111, 0.25017], [0.17975, 0.7889, 0.74983], [0.25872, 0.55835, 0.46839], [0.74128, 0.44165, 0.53161], [0.45946, 0.7907, 0.04048], [0.54054, 0.2093, 0.95952], [0.93954, 0.61822, 0.13905], [0.06046, 0.38178, 0.86095], [0.36583, 0.0459, 0.3462], [0.63417, 0.9541, 0.6538]]}, "additives_sites": "One ordered arrangement, the lowest that the learned potential PET-MAD found on relaxing candidates. It also gave the starting volume.", "unused_percentage": "Where the design's additive is \"none\", nothing is added, and the percentage beside it has no effect.", "run_times": ["search of arrangements with the learned potential PET-MAD (22 atoms): 79 s on 16 vCPUs (AMD EPYC).", "r²SCAN relaxation of the cell, 2 runs (22 atoms): 440 to 1,277 s each on 16 vCPUs (Intel Xeon).", "r²SCAN bands in the DFT code (22 atoms): 199 s on 16 vCPUs (Intel Xeon)."]}